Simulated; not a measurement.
{"formula": "C13H9NO3", "space_group": "P-1", "property": "orbital make-up of the electronic states", "method": {"name": "r²SCAN+rVV10, with Löwdin's projections of the states", "program": "our DFT code", "known_error": "In our tests on 61 crystals, our DFT code and VASP agreed within 0.05 eV on a centre and 1 point on a share nine times in ten, but another choice of orbitals often changes a share by 10 to 60% of itself, and typically moves a centre by 0.1 eV, or by 0.3 for an early metal's d and 0.7 for a metal's p."}, "notes": ["Our DFT code projects the states on free atoms' orbitals, made orthogonal by Löwdin's method, and our own script averages over energy, so counts and shares are approximate.", "A shell's centre is the mean energy of the middle 80% of its filled states, over all its element's atoms, and its marks are the means around their 10% and 90% points. Its count includes its share of the bonds, so a formally empty shell has one too.", "Energies are from the valence-band top, and states are counted down to −12 eV. A shell may have gaps between its marks, so its centre is a mean and needn't be a level. Weight in a distant band can pull a mark far out, and the centre too.", "The shares of the highest filled and the lowest empty state are means over any states that are degenerate with them. Those within 0.3 eV can differ, since a flatter band nearby can outweigh that state.", "The rest of the states lies in shells that aren't named, such as most elements' outer s, or in no orbital, as between the atoms.", "The remaining notes are on the crystal's structure and ground state.", "In a crystal of molecules, the gap in r²SCAN+rVV10 was typically 35 to 45% narrower than by G₀W₀ in our tests."], "caution": "Some of these results are doubtful; see the notes after them.", "structure": {"cell": {"a": 6.222, "b": 6.802, "c": 12.019, "alpha": 89.56, "beta": 88.01, "gamma": 79.16}, "sites": [["C", "2i", 0.0381, 0.3199, 0.2193], ["C", "2i", 0.0282, 0.2302, 0.5827], ["C", "2i", 0.0426, 0.7909, 0.3062], ["C", "2i", 0.1061, 0.134, 0.7741], ["C", "2i", 0.1133, 0.6827, 0.6091], ["C", "2i", 0.1352, 0.7003, 0.4982], ["C", "2i", 0.2539, 0.1827, 0.5558], ["C", "2i", 0.291, 0.5563, 0.8927], ["C", "2i", 0.2907, 0.611, 0.6849], ["C", "2i", 0.2878, 0.8788, 0.0166], ["C", "2i", 0.2906, 0.7305, 0.9623], ["C", "2i", 0.3278, 0.0796, 0.7453], ["C", "2i", 0.4005, 0.1072, 0.6365], ["H", "2i", 0.0492, 0.1174, 0.8593], ["H", "2i", 0.2154, 0.7462, 0.2838], ["H", "2i", 0.211, 0.4467, 0.9366], ["H", "2i", 0.3029, 0.6541, 0.4668], ["H", "2i", 0.3134, 0.2094, 0.4725], ["H", "2i", 0.2807, 1.0142, 0.0625], ["H", "2i", 0.4432, 0.0159, 0.8073], ["H", "2i", 0.4586, 0.4839, 0.8697], ["H", "2i", 0.4263, 0.9308, 0.385], ["O", "2i", 0.0812, 0.276, 0.3285], ["O", "2i", 0.1764, 0.298, 0.1456], ["O", "2i", 0.486, 0.5605, 0.6664], ["N", "2i", 0.1829, 0.6112, 0.7884]], "relaxed_in": "r²SCAN+rVV10", "starting_structure": "a measured one from the Crystallography Open Database"}, "values": {"filled_shells": {"C 2p": {"electrons_per_atom": 2.7, "centre_eV": -4.83, "lower_mark_eV": -9.5, "upper_mark_eV": -1.1}, "H 1s": {"electrons_per_atom": 0.7, "centre_eV": -5.92, "lower_mark_eV": -9.4, "upper_mark_eV": -2.8}, "O 2p": {"electrons_per_atom": 4.5, "centre_eV": -4.26, "lower_mark_eV": -8.3, "upper_mark_eV": -1.3}, "N 2p": {"electrons_per_atom": 3.2, "centre_eV": -5.84, "lower_mark_eV": -11.0, "upper_mark_eV": -1.6}}, "shares_within_0.3_eV_of_the_valence_band_top_percent": {"C 2p": 84, "O 2p": 15, "the rest": 1}, "shares_within_0.3_eV_of_the_conduction_band_bottom_percent": {"C 2p": 79, "O 2p": 17, "N 2p": 1, "the rest": 3}, "shares_of_the_highest_filled_state_percent": {"C 2p": 83, "O 2p": 16, "N 2p": 1, "the rest": 1}, "shares_of_the_lowest_empty_state_percent": {"C 2p": 79, "O 2p": 17, "N 2p": 1, "H 1s": 1, "the rest": 3}}, "ground_state": {"method": "r²SCAN+rVV10", "program": "our DFT code", "energy_above_hull_meV_per_atom": 307, "magnetic_order": "none"}, "notes_on_the_results": {"notes": ["What a shell has below the lowest energy that is counted, as in the 2s bands of N, O and F, is left out, so its count can be short. That limit may run through a band here, so the marks and centres of N 2p may depend on it.", "The remaining notes are on the crystal's structure and ground state.", "Its volume ends 9% smaller than in the measured structure from which it began. The calculation leaves out thermal and zero-point expansion."]}, "run_times": {"this_property": ["Our DFT code, r²SCAN+rVV10 single point with density of states (52 atoms, 48 k-points, 405-point k-mesh for the density of states): 3.5 min on 16 vCPUs (Intel Xeon)."]}}